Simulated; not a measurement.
{"formula": "Tl2Ba2CaCu2O8", "space_group": "I4/mmm", "property": "relaxed structure and formation energy", "method": {"name": "r²SCAN", "program": "dft", "known_error": "On oxides and halides in our tests, it missed measured formation enthalpies by 0.07 eV per atom and volumes by 1% on average."}, "notes": ["A learned potential took the relaxation's first steps, and DFT finished it. No distortion of lower symmetry was looked for, except any that an order of spins or orbitals brings, so the crystal may be unstable against one.", "The values with spin–orbit coupling rest on a further run, with no atom moved and the spins started along c. All the others leave it out.", "The hull is built from a list of measured and predicted phases of these elements, in the same method. Most of those were relaxed by a learned potential and then loosely by DFT, which in a few left the potential's cell as it was.", "In our tests the cohesive energies of 22 transition metals missed by 0.4 eV per atom on average, and a compound carries its elements' errors in proportion.", "Without spin–orbit coupling, which lowers free atoms of Tl, Pb, Bi and Po, the cohesive energy is too high.", "The states at the Fermi level are averaged over about 0.1 eV.", "A label such as O1 counts that element's sites, in the structure's order.", "The relaxed crystal is itself among the listed phases, one from the Materials Project.", "r²SCAN binds monovalent Cu in oxides too weakly against divalent Cu and the metal, by about 0.1 eV for each Cu atom in our test against measurement. So it makes Cu₂O unstable against CuO and Cu, though the real one is stable.", "Without a U, r²SCAN can turn an insulating oxide or halide with moments into a metal.", "r²SCAN can give a metal moments that are too large, or that the real one lacks, and can choose the wrong order."], "caution": "Some of these results are doubtful; see the notes after them.", "values": {"formation_energy_eV_per_atom": -1.708, "energy_above_hull_meV_per_atom": 3, "cohesive_energy_eV_per_atom": 4.43, "band_gap_eV": 0.0, "states_at_fermi_level_per_eV_per_atom": 0.09, "unenhanced_sommerfeld_coefficient_mJ_per_K2_per_mol_of_atoms": 0.22, "density_g_per_cm3": 7.33, "volume_Å3_per_atom": 14.78, "magnetic_order": "antiferromagnetic", "kind_of_order_is_decided_in_this_method": true, "net_moment_μB_per_formula_unit": 0.0, "formation_energy_with_spin_orbit_eV_per_atom": -1.699, "band_gap_with_spin_orbit_eV": 0.0, "states_at_fermi_level_with_spin_orbit_per_eV_per_atom": 0.09, "dimensions_of_bonding": 3, "is_polar": false, "nearest_neighbours_Å": {"Cu–O": 1.92, "Tl–O": 2.0, "Ca–O": 2.47, "Ba–O": 2.73}, "neighbours": {"Tl": "6 O (1 at 2.00, 1 at 2.05 and 4 at 2.73 Å, the nearest two 180° apart)", "Ba": "9 O (4 at 2.73, 4 at 2.85 and 1 at 3.09 Å)", "Ca": "8 O at 2.47 Å [CaO₈ cube]", "Cu": "5 O (4 at 1.92 and 1 at 2.85 Å) [CuO₄ square]", "O1": "5 Tl (1 at 2.05 and 4 at 2.73 Å) and 1 Ba at 3.09 Å", "O2": "1 Tl at 2.00 Å, 1 Cu at 2.85 Å and 4 Ba at 2.85 Å", "O3": "2 Cu at 1.92 Å (177° apart), 2 Ca at 2.47 Å and 2 Ba at 2.73 Å"}, "shortest_distances_of_other_pairs_Å": {"Cu–Cu": 3.02, "Ca–Cu": 3.11, "Ba–Cu": 3.37, "Ba–Ca": 3.5, "Tl–Tl": 3.54, "Ba–Ba": 3.85, "Ca–Ca": 3.85, "Tl–Ba": 3.95}, "lowest_mixture_of_other_formulas": [{"formula": "Ba2Cu3O6", "space_group": "P2/m", "share_of_atoms": 0.489, "formation_energy_eV_per_atom": -1.609, "structure_is_from": "Alexandria"}, {"formula": "Tl2BaO4", "space_group": "Pnma", "share_of_atoms": 0.311, "formation_energy_eV_per_atom": -1.443, "structure_is_from": "the Materials Project"}, {"formula": "Tl2CaO2", "space_group": "R-3m", "share_of_atoms": 0.111, "formation_energy_eV_per_atom": -1.706, "structure_is_by_analogy": true}, {"formula": "CaO", "space_group": "Fm-3m", "share_of_atoms": 0.089, "formation_energy_eV_per_atom": -3.219, "structure_is_from": "the Materials Project"}], "energy_above_that_mixture_meV_per_atom": 3}, "measured": ["Measured: density 7.46 g/cm³.", "Measured: density 7.46 g/cm³ (2212, theoretical density of ideal crystal).", "Measured: volume 14.52 Å³/atom (diffraction)."], "structure": {"cell": {"a": 3.846, "c": 29.987}, "sites": [["Tl", "4e", 0, 0, 0.2878], ["Ba", "4e", 0, 0, 0.1166], ["Ca", "2a", 0, 0, 0], ["Cu", "4e", 0, 0, 0.4496], ["O", "4e", 0, 0, 0.2195], ["O", "4e", 0, 0, 0.3545], ["O", "8g", 0, 0.5, 0.0519]], "relaxed_in": "r²SCAN", "before_relaxation": {"source": "a calculated one from the Materials Project", "space_group": "I4/mmm", "cell": {"a": 3.889, "c": 30.404}, "sites": [["Tl", "4e", 0, 0, 0.2877], ["Ba", "4e", 0, 0, 0.1172], ["Ca", "2a", 0, 0, 0], ["Cu", "4e", 0, 0, 0.4494], ["O", "4e", 0, 0, 0.2193], ["O", "4e", 0, 0, 0.3544], ["O", "8g", 0, 0.5, 0.0521]]}}, "notes_on_the_results": {"notes": ["The formation energy is relative to hcp Tl, bcc Ba, fcc Ca, fcc Cu and O₂ molecules.", "Learned potentials relaxed some other structures of this formula and put them higher, and DFT didn't calculate them, so one may still be lower."]}, "run_times": {"relaxation_and_ground_state": ["r²SCAN single point, 6 runs (15 atoms): from 18 s (200 k-points, light settings) to 1.8 min (144 k-points, spin-polarised, light settings) on 4 vCPUs, summing to 5.2 min.", "r²SCAN single point, 7 runs (30 atoms, spin-polarised): from 30 s (72 k-points, light settings) to 94 s (196 k-points) on 16 vCPUs (AMD EPYC), summing to 7.4 min.", "r²SCAN relaxation, with its SCF unconverged, 2 runs (15 atoms, 200 k-points, spin-polarised): 68 to 73 s each on 16 vCPUs (Intel Xeon).", "r²SCAN relaxation, 3 runs (spin-polarised, 7 steps): from 7.3 min (30 atoms, 196 k-points) to 9.5 min (15 atoms, 200 k-points) on 16 vCPUs (AMD EPYC), summing to 26 min.", "r²SCAN single point with band energies (30 atoms, 196 k-points, bands at 123 k-points, spin-polarised): 2.2 min on 16 vCPUs (Intel Xeon).", "r²SCAN single point with density of states (30 atoms, 60 k-points, 480-point k-mesh for the density of states, spin-polarised): 78 s on 16 vCPUs (AMD EPYC).", "r²SCAN+SOC single point with density of states (30 atoms, 60 k-points, 480-point k-mesh for the density of states): 10 min on 16 vCPUs (AMD EPYC).", "Together these used 14 vCPU-hours."]}}